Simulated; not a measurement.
{"material": "amorphous Zr₀.₉Si₀.₁O₁.₂₂N₀.₅₂ on monolayer MoS₂", "family": "amorphous insulators on monolayer channels", "design": {"channel": "MoS2", "host": "Zr", "guest": "Si", "share": 0.1, "nitrogen": 0.3}, "what": "one periodic stack of amorphous Zr₀.₉Si₀.₁O₁.₂₂N₀.₅₂ and monolayer MoS₂, with two interfaces", "formula": "Mo12Zr36H8N22O51S24Si4", "method": "A stack is periodic, with one perfect trigonal prismatic sheet of 12 formula units between the two faces of a film of the insulator. The film was melted and quenched alone by the learned potential PET-MAD, with every mass set to 25 u, and four hydrogens on each face, which extra anions balance (two H₂O in an oxide). Restraints kept it within 21 Å, the anions apart, and each hydrogen on an anion near its face. That potential, with D3's dispersion, laid the sheet on the film and set the stack's height. Then r²SCAN+rVV10 relaxed its atoms for up to about eight steps at Γ, and r²SCAN at one other k-point lined up the sheet and the film's middle by the potentials at their atoms. The insulator's edges are medians over 6 cells of the glass alone, which PET-MAD quenched and r²SCAN relaxed. They are from PBE0 with 1/ε∞ of exact exchange, in one snapshot of PET-MAD's zero-point and 300 K vibrations. The sheet is cut from the 2H crystal, as r²SCAN+rVV10 relaxes that. Its edges are the free sheet's in HSE06, each moved as spin–orbit coupling moves r²SCAN's. The code is our DFT code, but for the crystal, the spin–orbit shifts and the glass's ε∞, which are VASP's.", "check_against_measurements": {"summary": "This method failed its check, against 20 barriers for holes by photoemission on MoS₂ and WS₂ of one or more layers. A change of insulator was 1.31 eV off (root mean square), where 0.5 was allowed and predicting no change gives 1.28. The values were 1.0 eV off, and the worst, one each of TiO₂ and ZnO, 2.5 eV. Three changes of channel on silica were 0.95 eV off, against 0.57. Six conduction edges by internal photoemission were from 0.4 eV too low to 1.4 eV too high. These figures are from before hydrogen was tethered to the anions in the melt. The channel's gap, which the barrier for electrons subtracts, is unchecked, as are the density, the permittivity and the bonds.", "properties": {}}, "caveats": ["The barriers rest on the dipoles of the film's faces, which the potential and the assumed amount of hydrogen set, and the standard errors leave that out. The potential feels no long-range field, and nothing keeps a film unpolarised. So a stack's barriers are for the film's middle, between faces whose own can differ by 2 eV. An insulator that is grown on a sheet may meet it quite differently, and its screening of the sheet's gap isn't included.", "A stack has a gap if r²SCAN gives it over 0.3 eV at its one k-point. The others are averaged in, and the mean is unsound if they are the majority.", "By our own rule, a cell is partly crystallised if its cations' strongest Bragg peak is over half a perfect crystal's. Glassy ones have 0.15 to 0.4 of it, and some lie between.", "The hybrid's gaps of these glasses can miss those of real films by about 2 eV either way. Silica's is 9.9 eV against a measured 8.9 (Afanas'ev and Stesmans, 2000).", "The quick quench leaves defects in some films, such as molecules of water, or silicon with under four anions."], "against_photoemission": "This very pair wasn't compared. In the check's ZrO₂ on monolayer MoS₂, the barrier for holes is 1.51 eV below one group's measured value. In the check's ZrO₂ on multilayer MoS₂, the barrier for holes is 0.23 eV above one group's measured value. Those two groups' measurements conflict by about 1.7 eV, once the calculated change with thickness is allowed for. Nitrogen moves the valence edge, and this design may miss by another amount.", "this_stack": {"electron_barrier_ev": 1.251, "hole_barrier_ev": 0.723, "r2scan_gap_at_one_k_point_ev": 1.585}, "mean_of_all_stacks": {"electron_barrier_ev": 1.735, "hole_barrier_ev": 0.237, "percent_with_a_gap": 100.0}, "partly_crystallised": false, "strongest_bragg_peak_of_the_cations": 0.222, "closest_pair_across_without_hydrogen": {"atoms": "S–O", "angstrom": 2.8}, "hydrogens_on_no_anion": 0, "oxygens_with_two_or_more_hydrogens": 0, "silicons_with_under_four_anions": 0, "quench_ps": 13.8, "structure_from_learned_potential": {"lattice_angstrom": [[11.0, 0.0, 0.0], [-5.5, 9.526, 0.0], [0.0, 0.0, 26.051]], "sites_fractional": [["Mo", 0.1613, 0.6655, 0.0512], ["S", 0.8275, 0.3323, 0.9913], ["S", 0.8289, 0.3346, 0.1105], ["Mo", 0.3284, 0.0005, 0.0517], ["S", 0.9961, 0.6676, 0.9909], ["S", 0.9942, 0.6658, 0.1103], ["Mo", 0.162, 0.167, 0.051], ["S", 0.8265, 0.8337, 0.9926], ["S", 0.8284, 0.8331, 0.111], ["Mo", 0.3278, 0.4994, 0.0504], ["S", 0.9941, 0.1658, 0.9918], ["S", 0.9959, 0.1682, 0.1108], ["Mo", 0.4956, 0.833, 0.0521], ["S", 0.1614, 0.5, 0.991], ["S", 0.1618, 0.4996, 0.1104], ["Mo", 0.495, 0.333, 0.0509], ["S", 0.1621, 0.0003, 0.9916], ["S", 0.1613, 0.0006, 0.1109], ["Mo", 0.6605, 0.6658, 0.0513], ["S", 0.3283, 0.3328, 0.991], ["S", 0.3288, 0.3341, 0.1105], ["Mo", 0.8273, 0.0, 0.0518], ["S", 0.4955, 0.6678, 0.9912], ["S", 0.4923, 0.6637, 0.1104], ["Mo", 0.661, 0.1667, 0.0515], ["S", 0.33, 0.8332, 0.9936], ["S", 0.3271, 0.8327, 0.1112], ["Mo", 0.8279, 0.4996, 0.0505], ["S", 0.4947, 0.1657, 0.9916], ["S", 0.4949, 0.1676, 0.1111], ["Mo", 0.9949, 0.8335, 0.051], ["S", 0.6613, 0.5, 0.9912], ["S", 0.6619, 0.4994, 0.1104], ["Mo", 0.9951, 0.3336, 0.0508], ["S", 0.6608, 0.0004, 0.9922], ["S", 0.6615, 0.0012, 0.1117], ["Si", 0.9626, 0.3229, 0.3322], ["O", 0.5534, 0.6126, 0.5314], ["Zr", 0.9355, 0.1747, 0.5343], ["Zr", 0.727, 0.3053, 0.5627], ["O", 0.6353, 0.6083, 0.6838], ["N", 0.9889, 0.8506, 0.6813], ["Zr", 0.1148, 0.1997, 0.4213], ["N", 0.0787, 0.1914, 0.6151], ["O", 0.7896, 0.4692, 0.6217], ["N", 0.8086, 0.2509, 0.4948], ["Zr", 0.5047, 0.6992, 0.4001], ["N", 0.2943, 0.1296, 0.5804], ["Zr", 0.8847, 0.9334, 0.8419], ["Zr", 0.6016, 0.6669, 0.2866], ["O", 0.4209, 0.3242, 0.4943], ["Zr", 0.7893, 0.5371, 0.3511], ["O", 0.9333, 0.7184, 0.3733], ["O", 0.2594, 0.8712, 0.5043], ["Zr", 0.5947, 0.4916, 0.4617], ["O", 0.6581, 0.0922, 0.3916], ["O", 0.1828, 0.0734, 0.4546], ["N", 0.1609, 0.7082, 0.7375], ["O", 0.4519, 0.4193, 0.2618], ["Zr", 0.4426, 0.0159, 0.3811], ["N", 0.6595, 0.8187, 0.3438], ["Zr", 0.5194, 0.6231, 0.761], ["N", 0.3389, 0.4194, 0.595], ["N", 0.835, 0.5083, 0.7277], ["N", 0.9736, 0.564, 0.8412], ["O", 0.1986, 0.2675, 0.7671], ["O", 0.9319, 0.9921, 0.5441], ["Zr", 0.6073, 0.9602, 0.6148], ["Zr", 0.0068, 0.5159, 0.7676], ["N", 0.2651, 0.8717, 0.8761], ["Zr", 0.3312, 0.4695, 0.5158], ["Zr", 0.3253, 0.7453, 0.6862], ["O", 0.6713, 0.7088, 0.4442], ["Zr", 0.1351, 0.8813, 0.7361], ["Zr", 0.2414, 0.7486, 0.5688], ["O", 0.4178, 0.1499, 0.3347], ["O", 0.7133, 0.4667, 0.5243], ["O", 0.9339, 0.3266, 0.583], ["O", 0.7155, 0.1613, 0.7417], ["Si", 0.2553, 0.2433, 0.6122], ["O", 0.9653, 0.3646, 0.6925], ["O", 0.2812, 0.6262, 0.516], ["Zr", 0.5572, 0.8396, 0.8459], ["O", 0.8705, 0.4032, 0.3499], ["O", 0.0353, 0.5763, 0.4627], ["O", 0.5745, 0.4687, 0.3737], ["O", 0.7256, 0.9082, 0.887], ["N", 0.3858, 0.9013, 0.6125], ["N", 0.6702, 0.965, 0.5412], ["N", 0.0353, 0.1432, 0.8557], ["N", 0.8638, 0.157, 0.3095], ["O", 0.9196, 0.7827, 0.486], ["O", 0.3236, 0.0784, 0.779], ["Zr", 0.3666, 0.2625, 0.7466], ["O", 0.4107, 0.5788, 0.3287], ["O", 0.032, 0.3593, 0.7952], ["O", 0.9327, 0.0836, 0.7697], ["O", 0.2014, 0.5993, 0.6283], ["O", 0.3255, 0.963, 0.6972], ["O", 0.8007, 0.0089, 0.4557], ["O", 0.5346, 0.9957, 0.8199], ["N", 0.7841, 0.98, 0.6565], ["N", 0.4664, 0.8488, 0.4311], ["O", 0.4313, 0.6454, 0.8239], ["O", 0.4185, 0.5151, 0.4449], ["N", 0.7867, 0.7386, 0.5904], ["Zr", 0.8798, 0.655, 0.5479], ["O", 0.971, 0.2729, 0.396], ["O", 0.7475, 0.4534, 0.4272], ["Zr", 0.0403, 0.8724, 0.4223], ["Zr", 0.3461, 0.111, 0.5066], ["Zr", 0.8927, 0.3949, 0.4362], ["N", 0.6377, 0.1708, 0.6265], ["Zr", 0.7533, 0.3193, 0.6894], ["Si", 0.0564, 0.2276, 0.7988], ["Zr", 0.4941, 0.0536, 0.754], ["N", 0.1141, 0.4387, 0.3078], ["O", 0.5433, 0.1448, 0.5315], ["Zr", 0.7431, 0.8355, 0.5103], ["Zr", 0.4179, 0.0994, 0.6363], ["O", 0.3695, 0.601, 0.7128], ["Zr", 0.0863, 0.385, 0.6354], ["O", 0.2243, 0.8665, 0.3993], ["O", 0.5058, 0.4413, 0.7752], ["N", 0.6196, 0.7729, 0.2216], ["O", 0.9283, 0.8272, 0.8935], ["O", 0.0223, 0.8607, 0.8004], ["Zr", 0.6251, 0.0528, 0.4757], ["Zr", 0.5476, 0.6032, 0.6129], ["O", 0.3153, 0.2274, 0.6696], ["Zr", 0.2472, 0.7247, 0.4472], ["Zr", 0.7481, 0.9937, 0.7327], ["Zr", 0.7901, 0.0136, 0.3711], ["Zr", 0.4139, 0.3274, 0.3326], ["Si", 0.2437, 0.4786, 0.3472], ["N", 0.6872, 0.829, 0.7856], ["O", 0.5246, 0.9065, 0.7122], ["Zr", 0.9369, 0.9565, 0.6256], ["O", 0.9843, 0.0074, 0.388], ["O", 0.7346, 0.5959, 0.2879], ["O", 0.1197, 0.2937, 0.4931], ["O", 0.5344, 0.232, 0.7102], ["Zr", 0.8299, 0.6369, 0.6733], ["Zr", 0.0512, 0.7678, 0.8623], ["O", 0.4981, 0.7425, 0.6232], ["O", 0.258, 0.5842, 0.3964], ["O", 0.4701, 0.1151, 0.4422], ["N", 0.2475, 0.3239, 0.3672], ["O", 0.0507, 0.7121, 0.586], ["H", 0.5856, 0.8413, 0.2141], ["H", 0.8594, 0.1357, 0.2716], ["H", 0.3787, 0.4042, 0.2377], ["H", 0.6626, 0.7605, 0.189], ["H", 0.9514, 0.4851, 0.8665], ["H", 0.326, 0.9713, 0.8632], ["H", 0.0857, 0.1872, 0.8888], ["H", 0.3017, 0.8652, 0.9112]]}, "structure_after_r2scan": {"lattice_angstrom": [[11.0, 0.0, 0.0], [-5.5, 9.526, 0.0], [0.0, 0.0, 26.051]], "sites_fractional": [["Mo", 0.1455, 0.6616, 0.0497], ["S", 0.8112, 0.3279, 0.9893], ["S", 0.8124, 0.3302, 0.1092], ["Mo", 0.3119, 0.9955, 0.0499], ["S", 0.9806, 0.6637, 0.9888], ["S", 0.9782, 0.662, 0.1089], ["Mo", 0.1448, 0.1618, 0.0495], ["S", 0.8108, 0.8294, 0.9903], ["S", 0.8128, 0.8285, 0.1094], ["Mo", 0.3113, 0.4952, 0.0491], ["S", 0.9773, 0.161, 0.9896], ["S", 0.979, 0.1628, 0.1096], ["Mo", 0.4791, 0.8287, 0.0508], ["S", 0.1448, 0.4951, 0.9892], ["S", 0.1451, 0.4949, 0.1094], ["Mo", 0.4786, 0.3288, 0.0493], ["S", 0.146, 0.9959, 0.9895], ["S", 0.1448, 0.9954, 0.1095], ["Mo", 0.6452, 0.6619, 0.0496], ["S", 0.3115, 0.3284, 0.9893], ["S", 0.3119, 0.329, 0.1092], ["Mo", 0.8116, 0.9955, 0.0501], ["S", 0.4792, 0.6636, 0.9895], ["S", 0.4773, 0.6598, 0.1094], ["Mo", 0.6448, 0.1624, 0.0499], ["S", 0.314, 0.8285, 0.9912], ["S", 0.3112, 0.8284, 0.1102], ["Mo", 0.812, 0.4958, 0.0488], ["S", 0.4781, 0.1614, 0.9895], ["S", 0.4783, 0.1628, 0.1097], ["Mo", 0.9789, 0.8293, 0.0491], ["S", 0.6449, 0.4958, 0.9891], ["S", 0.6458, 0.4951, 0.1092], ["Mo", 0.9784, 0.3287, 0.0494], ["S", 0.6444, 0.9953, 0.9905], ["S", 0.6458, 0.9966, 0.1103], ["Si", 0.9686, 0.3228, 0.3328], ["O", 0.5553, 0.6185, 0.5327], ["Zr", 0.9434, 0.1777, 0.535], ["Zr", 0.7312, 0.3052, 0.5632], ["O", 0.6465, 0.6144, 0.6837], ["N", 0.9962, 0.8541, 0.681], ["Zr", 0.121, 0.2002, 0.4221], ["N", 0.086, 0.1956, 0.6146], ["O", 0.7879, 0.4638, 0.6226], ["N", 0.8154, 0.2518, 0.4948], ["Zr", 0.5081, 0.6961, 0.4018], ["N", 0.3013, 0.1305, 0.5807], ["Zr", 0.8976, 0.9484, 0.8419], ["Zr", 0.605, 0.6668, 0.2866], ["O", 0.4293, 0.3236, 0.4949], ["Zr", 0.7946, 0.5357, 0.3512], ["O", 0.9382, 0.7171, 0.3735], ["O", 0.2638, 0.8702, 0.5059], ["Zr", 0.5996, 0.4872, 0.4611], ["O", 0.6581, 0.0852, 0.3908], ["O", 0.1905, 0.0746, 0.4543], ["N", 0.1636, 0.7103, 0.7394], ["O", 0.4551, 0.4228, 0.2611], ["Zr", 0.4451, 0.0139, 0.3805], ["N", 0.6632, 0.8149, 0.3452], ["Zr", 0.5322, 0.625, 0.7619], ["N", 0.3501, 0.4206, 0.5958], ["N", 0.8372, 0.5097, 0.7275], ["N", 0.9736, 0.5636, 0.8417], ["O", 0.2053, 0.2794, 0.7624], ["O", 0.9356, 0.9943, 0.5445], ["Zr", 0.6107, 0.9591, 0.6152], ["Zr", 0.0091, 0.5176, 0.7676], ["N", 0.2494, 0.8871, 0.8811], ["Zr", 0.3393, 0.4719, 0.5169], ["Zr", 0.3317, 0.747, 0.6879], ["O", 0.6757, 0.7044, 0.4454], ["Zr", 0.1398, 0.8848, 0.7372], ["Zr", 0.2445, 0.7464, 0.5704], ["O", 0.4181, 0.1484, 0.3356], ["O", 0.7208, 0.4693, 0.5241], ["O", 0.9365, 0.3263, 0.5841], ["O", 0.7162, 0.1628, 0.7451], ["Si", 0.2621, 0.2444, 0.6123], ["O", 0.9643, 0.361, 0.6941], ["O", 0.2852, 0.6254, 0.5176], ["Zr", 0.5719, 0.8423, 0.8459], ["O", 0.8777, 0.4038, 0.3504], ["O", 0.0379, 0.5797, 0.4666], ["O", 0.5779, 0.4648, 0.3741], ["O", 0.7425, 0.9316, 0.8866], ["N", 0.3884, 0.9003, 0.6141], ["N", 0.6697, 0.9603, 0.5412], ["N", 0.0577, 0.156, 0.8541], ["N", 0.8694, 0.1564, 0.3103], ["O", 0.9278, 0.7886, 0.4858], ["O", 0.3246, 0.0817, 0.779], ["Zr", 0.3718, 0.2659, 0.746], ["O", 0.4155, 0.5792, 0.3298], ["O", 0.0392, 0.3664, 0.7968], ["O", 0.9398, 0.0935, 0.77], ["O", 0.2067, 0.5978, 0.6309], ["O", 0.3311, 0.9601, 0.6994], ["O", 0.8037, 0.0083, 0.4556], ["O", 0.5165, 0.9776, 0.8221], ["N", 0.7914, 0.9863, 0.6558], ["N", 0.4703, 0.845, 0.4332], ["O", 0.4516, 0.6442, 0.8275], ["O", 0.4225, 0.5119, 0.4455], ["N", 0.7935, 0.7394, 0.5889], ["Zr", 0.8894, 0.6573, 0.5459], ["O", 0.979, 0.2743, 0.3965], ["O", 0.7549, 0.4532, 0.4269], ["Zr", 0.0457, 0.8728, 0.4217], ["Zr", 0.3512, 0.1091, 0.5068], ["Zr", 0.9017, 0.3971, 0.4375], ["N", 0.6399, 0.1698, 0.6272], ["Zr", 0.7523, 0.3181, 0.6903], ["Si", 0.068, 0.2375, 0.7976], ["Zr", 0.4954, 0.0521, 0.7566], ["N", 0.1202, 0.4385, 0.3078], ["O", 0.5498, 0.1449, 0.5312], ["Zr", 0.7459, 0.8342, 0.511], ["Zr", 0.4206, 0.0982, 0.6378], ["O", 0.3789, 0.6079, 0.7173], ["Zr", 0.0875, 0.3833, 0.6374], ["O", 0.2297, 0.865, 0.4003], ["O", 0.5163, 0.4421, 0.775], ["N", 0.6237, 0.7761, 0.2217], ["O", 0.9257, 0.8319, 0.894], ["O", 0.0202, 0.8619, 0.8003], ["Zr", 0.6287, 0.0515, 0.4756], ["Zr", 0.5544, 0.6055, 0.6136], ["O", 0.3171, 0.2232, 0.6698], ["Zr", 0.2522, 0.7244, 0.4487], ["Zr", 0.7558, 0.001, 0.7324], ["Zr", 0.794, 0.0113, 0.3712], ["Zr", 0.4178, 0.3272, 0.3318], ["Si", 0.2482, 0.4783, 0.3481], ["N", 0.6981, 0.8378, 0.7859], ["O", 0.5323, 0.911, 0.7132], ["Zr", 0.9426, 0.9588, 0.6256], ["O", 0.9905, 0.0087, 0.3886], ["O", 0.7349, 0.5934, 0.2885], ["O", 0.1253, 0.2942, 0.494], ["O", 0.5359, 0.2305, 0.7106], ["Zr", 0.8401, 0.6384, 0.6719], ["Zr", 0.0416, 0.7654, 0.8624], ["O", 0.5015, 0.7426, 0.6259], ["O", 0.2596, 0.5812, 0.3977], ["O", 0.4751, 0.1123, 0.4423], ["N", 0.2521, 0.3232, 0.3671], ["O", 0.0523, 0.7072, 0.5884], ["H", 0.5893, 0.8442, 0.2142], ["H", 0.8646, 0.1363, 0.2722], ["H", 0.3814, 0.4116, 0.238], ["H", 0.6823, 0.7776, 0.1913], ["H", 0.9378, 0.4757, 0.8637], ["H", 0.3049, 0.9912, 0.8724], ["H", 0.1108, 0.2039, 0.8864], ["H", 0.3186, 0.859, 0.8939]]}, "definitions": "The barrier for holes is the channel's valence edge less the insulator's, and that for electrons is the insulator's conduction edge less the channel's. By our own rule, the glass's valence edge passes over one filled level for every 20 anions, which in oxides usually puts it 0.2 to 0.7 eV under the highest, and with nitrogen can put it further. Its conduction edge passes over up to as many empty levels that are spread over fewer than ten atoms.", "run_times": ["r²SCAN and HSE06 on the channel in our DFT code, 2 runs (3 to 12 atoms): 8 to 30 s each on 16 vCPUs (AMD EPYC, Intel Xeon).", "melt, quench and vibrations of the glass with PET-MAD, 6 runs (104 atoms): 946 to 2,155 s each on 4 vCPUs (AMD EPYC, Intel Xeon).", "r²SCAN relaxation of the glass in our DFT code, 6 runs (104 atoms): 159 to 1,494 s each on 16 vCPUs (AMD EPYC, Intel Xeon).", "levels of the glass in our DFT code, once with HSE06 and twice with dielectric-dependent PBE0, 6 runs (104 atoms): 212 to 431 s each on 16 vCPUs (AMD EPYC).", "melt and quench of the film with PET-MAD, 16 runs (121 atoms): 1,319 to 2,194 s each on 4 vCPUs (AMD EPYC, Intel Xeon).", "relaxation of the sheet on the film with PET-MAD and D3, 16 runs (157 atoms): 412 to 979 s each on 4 vCPUs (AMD EPYC).", "r²SCAN+rVV10 relaxation of the stack in our DFT code, 16 runs (157 atoms): 68 to 267 s each on 16 vCPUs (AMD EPYC, Intel Xeon)."]}